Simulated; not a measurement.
{"formula": "Y2Si(PO4)2(P2O7)", "space_group": "P2_12_12", "property": "Bader charges", "method": {"name": "r²SCAN, with Bader's analysis of the density", "program": "our DFT code", "known_error": "In our tests on over 100 crystals, our DFT code's and VASP's mean charges of an element differed by 0.01 e in the median, and by about 0.3 e at most, in perchlorates, where our DFT code's match a calculation with all the electrons."}, "notes": ["Sites are numbered by element in the order of the structure's list, and are given only where an element's atoms differ by 0.05 e or more.", "A Bader charge is not an oxidation state: in a salt it's usually smaller, and in an alloy it also counts how the atoms share the space.", "Our own script averages the atoms' charges, and gives any maximum of the density on a bond between two like atoms of a non-metal or metalloid to those atoms.", "The remaining notes are on the crystal's structure and ground state.", "A crystal with this formula and space group has been made, but this one began from another, predicted structure, and needn't have the same arrangement of atoms.", "The gap in r²SCAN is typically 20 to 30% too narrow, by our tests."], "structure": {"cell": {"a": 7.007, "b": 16.355, "c": 5.46}, "sites": [["Y", "4c", 0.0938, 0.2837, 0.1324], ["Si", "2a", 0, 0, 0.5374], ["P", "4c", 0.088, 0.1692, 0.686], ["P", "4c", 0.1349, 0.4273, 0.6508], ["O", "2b", 0, 0.5, 0.5705], ["O", "4c", 0.0773, 0.7922, 0.8308], ["O", "4c", 0.0718, 0.0726, 0.7177], ["O", "4c", 0.0931, 0.3982, 0.9035], ["O", "4c", 0.087, 0.1856, 0.4152], ["O", "4c", 0.1225, 0.3655, 0.4514], ["O", "4c", 0.1645, 0.97, 0.3504], ["O", "4c", 0.2354, 0.6986, 0.1749]], "relaxed_in": "r²SCAN", "starting_structure": "a calculated one from the Open Quantum Materials Database"}, "values": {"mean_charges_e": {"Y": 2.38, "Si": 3.36, "P": 3.91, "O": -1.58}, "charges_of_unlike_sites_e": {"O1": -1.62, "O2": -1.56, "O3": -1.63, "O4": -1.55, "O5": -1.56, "O6": -1.56, "O7": -1.64, "O8": -1.56}, "mean_basin_volumes_Å3": {"Y": 12.3, "Si": 2.8, "P": 2.8, "O": 17.4}}, "ground_state": {"method": "r²SCAN", "program": "our DFT code", "energy_above_hull_meV_per_atom": 11, "magnetic_order": "none"}, "notes_on_the_results": {"notes": ["The basins leave out 4% of the cell, where the density is under 0.001 electrons per bohr³."]}, "run_times": {"this_property": ["Our DFT code, r²SCAN single point with Bader charges (44 atoms, 72 k-points): 45 s on 16 vCPUs (AMD EPYC)."]}}